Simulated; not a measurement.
{"formula": "Na2OsF6", "space_group": "P-31m", "property": "orbital make-up of the electronic states", "method": {"name": "r²SCAN, with Löwdin's projections of the states", "program": "our DFT code", "known_error": "In our tests on 61 crystals, our DFT code and VASP agreed within 0.05 eV on a centre and 1 point on a share nine times in ten, but another choice of orbitals often changes a share by 10 to 60% of itself, and typically moves a centre by 0.1 eV, or by 0.3 for an early metal's d and 0.7 for a metal's p."}, "notes": ["Our DFT code projects the states on free atoms' orbitals, made orthogonal by Löwdin's method, and our own script averages over energy, so counts and shares are approximate.", "A shell's centre is the mean energy of the middle 80% of its filled states, over all its element's atoms, and its marks are the means around their 10% and 90% points. Its count includes its share of the bonds, so a formally empty shell has one too.", "What a shell has below the lowest energy that is counted, as in the 2s bands of N, O and F, is left out, so its count can be short.", "Energies are from the valence-band top, and states are counted down to −12 eV. A shell may have gaps between its marks, so its centre is a mean and needn't be a level. Weight in a distant band can pull a mark far out, and the centre too.", "The shares of the highest filled and the lowest empty state are means over any states that are degenerate with them. Those within 0.3 eV can differ, since a flatter band nearby can outweigh that state.", "The rest of the states lies in shells that aren't named, such as most elements' outer s, or in no orbital, as between the atoms. Most metals' empty p shells aren't projected on, so their neighbours' counts and shares take in part of that weight.", "These states are calculated without spin–orbit coupling, which would split Os 5d.", "The remaining notes are on the crystal's structure and ground state.", "With spin–orbit coupling a gap in r²SCAN is usually too narrow, so it needn't be nearer the real one than the gap without.", "The magnetic orders were compared without spin–orbit coupling, which is strong on Os, and can change which is lowest.", "r²SCAN can choose the wrong magnetic order, or give one to a crystal that really has none."], "caution": "The crystal's structure or ground state is in some doubt; see the notes after the results.", "structure": {"cell": {"a": 5.508, "c": 4.494}, "sites": [["Na", "2c", "1/3", "2/3", 0], ["Os", "1b", 0, 0, 0.5], ["F", "6k", 0.3001, 0, 0.2682]], "relaxed_in": "r²SCAN", "starting_structure": "a calculated one, made by putting other elements into a structure from the Materials Project or the Crystallography Open Database and relaxing it with the learned potential PET-OMat"}, "values": {"filled_shells": {"Os 5d": {"electrons_per_atom": 5.4, "centre_eV": -4.06, "lower_mark_eV": -8.0, "upper_mark_eV": -0.2}, "F 2p": {"electrons_per_atom": 5.6, "centre_eV": -5.72, "lower_mark_eV": -7.7, "upper_mark_eV": -4.3}}, "shares_within_0.3_eV_of_the_valence_band_top_percent": {"Os 5d": 74, "F 2p": 24, "the rest": 2}, "shares_within_0.3_eV_of_the_conduction_band_bottom_percent": {"Os 5d": 78, "F 2p": 20, "the rest": 2}, "shares_of_the_highest_filled_state_percent": {"Os 5d": 74, "F 2p": 24, "the rest": 1}, "shares_of_the_lowest_empty_state_percent": {"Os 5d": 79, "F 2p": 19, "the rest": 2}}, "ground_state": {"method": "r²SCAN", "program": "our DFT code", "energy_above_hull_meV_per_atom": 30, "magnetic_order": "antiferromagnetic", "kind_of_order_is_decided_in_this_method": false}, "notes_on_the_results": {"notes": ["The remaining notes are on the crystal's structure and ground state.", "The magnetic order is undecided, since the lowest states are too close to rank with confidence.", "The gap depends on the order: in r²SCAN and on the same k-points, another state, with a net moment of 2.0 μB per formula unit, has a gap that is 0.09 eV narrower.", "Without a U, the gap in r²SCAN of a compound with moments on an open d shell can be several times too narrow.", "By the formula's charges, its Os has four 5d electrons, and in an octahedron spin–orbit coupling usually leaves such an ion with no moment (J = 0). So the real crystal may well have no moments on Os, and no order of them. In our tests K₂OsBr₆ and Ba₂YIrO₆ kept their moments even with the coupling, though both are really non-magnetic (Warzanowski et al., doi:10.1103/PhysRevB.108.125120, 2023; and Hammerath et al., arXiv:1707.06027, 2017)."]}, "run_times": {"this_property": ["Our DFT code, r²SCAN single point with density of states (18 atoms, 150 k-points, 972-point k-mesh for the density of states, spin-polarised): 2.2 min on 16 vCPUs (Intel Xeon)."]}}